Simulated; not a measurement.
{"material": "amorphous SiO₂/largely crystalline HfO₂ with an oxide layer of 75% Ga and 25% Nb", "family": "dipole layers between amorphous silica and largely crystalline hafnia", "design": {"dopant": "Nb", "codopant": "Ga", "share": 75}, "added_cations_1e14_per_cm2": {"Ga": 5.44, "Nb": 1.81}, "method": "Learned potentials made this structure. NEP89 quenched the two films, and PET-MAD relaxed them, and then, with every mass set to 25 u, melted the middle of the stack at 5000 K, held it at 3200 K for 4.5 ps, cooled it to 1400 K in 9 ps and then to 100 K, and relaxed it. r²SCAN at 500 eV (PAW, Γ point, dipole correction) then relaxed it for up to 12 steps, towards 0.12 eV/Å. Atoms tagged 0 stayed where the potentials put them, and those tagged 2 moved as one body. The undoped stacks' and crystalline oxides' values were calculated beforehand in the DFT code, with the same PAW files. A threshold shift is the vacuum step of a blank, which is the same stack with a layer of HfO₂, less this stack's.", "check_against_measurements": "This method missed its check: for six elements, differences between mean shifts were 0.32 V off, where 0.25 was allowed and predicting no change gives 0.44. That supports a large change's direction, and not its size. The other quantities are unchecked. No measured shift was compared for Ga. No measured shift was compared for Nb.", "limits": "There is no silicon channel, gate metal or fixed charge, and the layer was put at the interface by hand. The potentials have no explicit long-range electrostatics. PET-MAD's energies favour large dipoles more than r²SCAN's do, so it probably exaggerates differences between layers. The slab's free faces can set its gap. The melt's height is fixed by an assumed volume for each oxide, which the added thickness mostly repeats.", "note": "This is one small glass. Its step scatters from glass to glass by 0.6 to 1.2 V, depending on the layer, so only the mean of many is a prediction. A state's shares are as the DFT code divides it among the atoms, and another division would give other shares.", "zero_of_the_shifts": "The blank only adds HfO₂ to HfO₂, which should shift nothing, yet its vacuum step lies 0.26 ± 0.05 V from that of the stack with no layer, for an unknown cause. So the zero of these shifts is unsure by about that much, and those from the blank were mostly more negative than the measured ones.", "threshold_shift_of_all_cells_V": {"mean": 0.107, "standard_error": 0.062, "cells": 126, "mean_from_the_stack_with_no_layer": 0.369}, "r2SCAN": {"vacuum_step_hafnia_less_silica_eV": 0.889, "slab_gap_eV": 2.656, "highest_filled_state_shares": {"Si": 0.0, "O": 0.95, "Hf": 0.05, "Ga": 0.0, "Nb": 0.0}, "lowest_empty_state_shares": {"Si": 0.01, "O": 0.33, "Hf": 0.05, "Ga": 0.0, "Nb": 0.6}, "threshold_shift_V": -2.684, "largest_force_left_eV_per_angstrom": 0.078, "dopants": {"Ga": {"effective_coordination_number": 4.15, "oxygen_bond_angstrom": 1.882, "share_of_its_oxygens_on_Si": 0.38, "share_of_its_oxygens_on_Hf": 0.62}, "Nb": {"effective_coordination_number": 4.17, "oxygen_bond_angstrom": 1.894, "share_of_its_oxygens_on_Si": 0.33, "share_of_its_oxygens_on_Hf": 0.56}}, "Si_O_Si_bridges": 40, "oxygens_on_one_Si": 15, "O_O_bonds": 0}, "structure_from_the_learned_potentials": {"cell_angstrom": [10.5, 10.5, 29.0], "elements": "Si O O Si O O Si O O O O O O O O O O O Si Si O Si O O O O Si Si O O Si O O Si Si O Si O Si Si O O O O Si Si O O O O O O O Si Si O O O Si Si Si O O Si O O O Si O O O Si O O O O Hf O O O O Hf O O O O Hf O O O O O O Hf O Hf O O Hf O O O O Hf Hf Hf Hf Hf O Hf Hf Hf Hf O Hf Hf Hf O Hf O O O O Hf O Hf O O O O O O O O O O Hf O O Hf O Hf O O O Ga O O O O Ga O O Ga Ga O O Nb Ga O Ga O Nb O O O", "tags": "0010011010001101100100001001101110110010011110000110110111001001011101011112112111121122221212222122122211212111212211221112211122121222112221121111111111111111111111", "positions_angstrom": [[9.808, 4.388, 6.08], [6.827, 3.411, 7.873], [9.491, 6.654, 11.983], [0.954, 9.727, 6.527], [6.502, 7.398, 5.531], [4.966, 6.819, 9.901], [3.019, 4.5, 9.241], [2.878, 5.903, 8.436], [8.523, 7.65, 9.846], [0.759, 0.532, 5.541], [5.803, 4.938, 6.083], [9.678, 7.114, 7.535], [5.316, 6.104, 12.448], [3.727, 1.745, 11.767], [9.866, 4.404, 7.694], [3.012, 8.317, 9.318], [7.365, 0.117, 11.749], [4.779, 7.23, 7.368], [6.358, 0.833, 6.515], [8.895, 0.208, 11.244], [8.28, 4.0, 5.685], [10.03, 7.358, 5.972], [0.396, 3.266, 5.587], [7.738, 0.859, 7.414], [6.01, 4.525, 10.368], [0.888, 8.255, 5.846], [6.811, 3.658, 6.277], [9.691, 7.85, 10.958], [2.033, 10.056, 11.018], [4.859, 0.7, 7.231], [0.062, 3.443, 8.748], [2.62, 7.71, 12.002], [3.752, 2.903, 16.912], [3.263, 0.778, 7.665], [5.833, 3.392, 9.192], [3.423, 4.876, 10.8], [3.914, 7.117, 8.711], [10.159, 9.804, 7.549], [4.139, 1.453, 16.444], [6.037, 6.415, 6.726], [4.265, 3.652, 8.692], [10.105, 4.13, 12.379], [6.139, 1.984, 9.843], [1.6, 3.725, 8.977], [2.455, 7.802, 13.626], [0.844, 1.93, 6.392], [7.196, 6.24, 7.885], [6.655, 10.052, 5.534], [10.175, 5.834, 5.405], [1.45, 2.608, 11.588], [9.787, 3.06, 10.045], [2.39, 1.992, 6.955], [0.652, 7.837, 10.272], [3.349, 0.493, 10.764], [7.415, 8.677, 5.928], [9.551, 9.294, 11.666], [4.738, 10.198, 10.959], [3.127, 1.029, 9.232], [9.21, 0.554, 8.061], [8.287, 7.394, 8.303], [10.384, 2.784, 11.591], [6.299, 2.237, 5.67], [8.869, 8.301, 5.284], [2.096, 8.471, 10.664], [10.222, 1.77, 7.592], [7.636, 4.732, 12.549], [2.954, 0.589, 15.667], [4.946, 5.616, 10.97], [7.6, 8.695, 7.57], [9.073, 0.437, 9.64], [2.43, 9.941, 7.195], [9.092, 5.309, 12.775], [5.722, 8.618, 16.558], [6.422, 7.589, 19.299], [6.276, 0.12, 20.076], [6.3, 8.898, 23.705], [2.882, 4.215, 18.247], [3.686, 8.044, 18.815], [2.801, 8.9, 23.707], [9.728, 10.41, 19.978], [9.521, 5.081, 19.955], [9.917, 9.441, 18.256], [2.066, 8.526, 16.582], [4.546, 6.495, 21.702], [1.028, 3.264, 18.303], [9.58, 7.68, 18.932], [4.544, 2.497, 23.279], [9.798, 6.459, 23.664], [1.048, 9.219, 21.894], [2.798, 3.645, 23.716], [6.136, 2.459, 19.141], [6.296, 1.204, 23.65], [7.187, 3.686, 15.327], [2.798, 10.334, 22.173], [1.04, 1.249, 21.694], [6.3, 10.335, 22.177], [4.544, 1.244, 21.693], [3.058, 2.581, 19.528], [9.799, 10.339, 22.18], [9.8, 8.902, 23.711], [8.328, 7.48, 16.303], [4.549, 9.217, 21.888], [8.048, 1.248, 21.697], [4.55, 7.751, 23.283], [1.204, 1.517, 19.535], [7.943, 1.162, 19.44], [1.046, 2.497, 23.284], [6.082, 4.156, 13.652], [6.293, 3.646, 23.706], [9.612, 3.84, 18.421], [8.077, 6.598, 19.601], [8.094, 5.576, 15.898], [8.051, 7.751, 23.284], [8.239, 2.356, 17.647], [6.296, 5.085, 22.182], [2.797, 5.086, 22.189], [4.698, 6.567, 19.626], [10.025, 9.578, 16.1], [1.049, 7.753, 23.288], [9.796, 1.206, 23.654], [9.936, 4.661, 16.497], [2.76, 0.149, 20.09], [6.396, 6.003, 14.762], [9.798, 5.089, 22.19], [8.051, 6.497, 21.701], [3.967, 8.974, 17.222], [4.781, 5.171, 18.047], [6.362, 5.192, 20.143], [8.049, 3.971, 21.896], [8.052, 9.22, 21.891], [2.995, 5.319, 19.944], [2.798, 6.458, 23.66], [8.009, 0.585, 15.089], [2.794, 1.204, 23.644], [1.047, 3.972, 21.902], [6.301, 6.455, 23.654], [7.509, 9.211, 16.079], [4.169, 3.877, 13.516], [4.544, 3.968, 21.891], [8.046, 2.499, 23.283], [9.796, 3.648, 23.716], [4.51, 1.171, 19.681], [6.685, 8.992, 14.069], [1.044, 6.5, 21.706], [9.676, 2.314, 19.726], [5.594, 7.425, 13.877], [7.754, 5.104, 17.931], [9.594, 1.442, 12.031], [9.459, 5.618, 14.331], [1.01, 0.272, 17.883], [5.711, 1.236, 11.417], [8.067, 10.174, 17.887], [1.545, 3.573, 14.305], [6.957, 0.333, 13.601], [7.331, 2.021, 16.076], [5.61, 1.32, 15.804], [6.245, 1.986, 13.074], [1.318, 9.936, 15.763], [6.224, 4.183, 18.601], [3.899, 7.918, 14.352], [2.769, 3.081, 12.759], [1.602, 6.516, 14.138], [0.963, 5.04, 15.203], [1.584, 9.164, 14.038], [4.264, 0.398, 17.768], [2.062, 5.255, 16.641]]}, "structure_after_r2SCAN": {"cell_angstrom": [10.5, 10.5, 29.0], "elements": "Si O O Si O O Si O O O O O O O O O O O Si Si O Si O O O O Si Si O O Si O O Si Si O Si O Si Si O O O O Si Si O O O O O O O Si Si O O O Si Si Si O O Si O O O Si O O O Si O O O O Hf O O O O Hf O O O O Hf O O O O O O Hf O Hf O O Hf O O O O Hf Hf Hf Hf Hf O Hf Hf Hf Hf O Hf Hf Hf O Hf O O O O Hf O Hf O O O O O O O O O O Hf O O Hf O Hf O O O Ga O O O O Ga O O Ga Ga O O Nb Ga O Ga O Nb O O O", "tags": "0010011010001101100100001001101110110010011110000110110111001001011101011112112111121122221212222122122211212111212211221112211122121222112221121111111111111111111111", "positions_angstrom": [[9.808, 4.388, 6.08], [6.827, 3.411, 7.873], [9.262, 6.613, 12.105], [0.954, 9.727, 6.527], [6.502, 7.398, 5.531], [4.959, 6.784, 9.9], [3.016, 4.501, 9.237], [2.878, 5.903, 8.436], [8.552, 7.606, 9.848], [0.759, 0.532, 5.541], [5.803, 4.938, 6.083], [9.678, 7.114, 7.535], [5.356, 5.979, 12.462], [3.71, 1.452, 11.806], [9.866, 4.404, 7.694], [2.947, 8.245, 9.343], [7.364, -0.035, 11.652], [4.779, 7.23, 7.368], [6.358, 0.833, 6.515], [8.906, 0.146, 11.235], [8.28, 4.0, 5.685], [10.03, 7.358, 5.972], [0.396, 3.266, 5.587], [7.738, 0.859, 7.414], [6.012, 4.493, 10.364], [0.888, 8.255, 5.846], [6.811, 3.658, 6.277], [9.643, 7.752, 11.051], [2.057, 9.853, 11.094], [4.859, 0.7, 7.231], [0.065, 3.435, 8.735], [2.744, 7.43, 11.998], [3.765, 1.954, 16.766], [3.263, 0.778, 7.665], [5.825, 3.371, 9.196], [3.423, 4.853, 10.78], [3.914, 7.117, 8.711], [10.159, 9.804, 7.549], [4.189, 0.516, 16.304], [6.037, 6.415, 6.726], [4.265, 3.652, 8.692], [10.239, 4.157, 12.182], [6.103, 1.946, 9.819], [1.599, 3.726, 8.94], [2.404, 7.276, 13.602], [0.844, 1.93, 6.392], [7.196, 6.24, 7.885], [6.655, 10.052, 5.534], [10.175, 5.834, 5.405], [1.467, 2.467, 11.433], [9.763, 2.985, 9.986], [2.39, 1.992, 6.955], [0.644, 7.609, 10.46], [3.338, 0.293, 10.72], [7.415, 8.677, 5.928], [9.586, 9.246, 11.665], [4.763, 10.04, 10.739], [3.058, 0.95, 9.237], [9.21, 0.554, 8.061], [8.287, 7.394, 8.303], [10.412, 2.717, 11.516], [6.299, 2.237, 5.67], [8.869, 8.301, 5.284], [2.104, 8.266, 10.753], [10.222, 1.77, 7.592], [7.696, 4.396, 12.513], [3.011, -0.332, 15.524], [4.94, 5.577, 10.982], [7.6, 8.695, 7.57], [9.088, 0.39, 9.63], [2.43, 9.941, 7.195], [9.085, 5.133, 12.754], [5.78, 7.888, 16.084], [6.359, 6.76, 19.274], [6.244, -0.8, 19.925], [6.253, 7.958, 23.543], [2.904, 3.295, 18.099], [3.784, 6.944, 18.226], [2.755, 7.961, 23.545], [9.682, 9.536, 19.815], [9.495, 4.23, 19.826], [9.798, 8.608, 18.103], [1.83, 7.801, 16.489], [4.5, 5.556, 21.541], [1.008, 2.447, 18.152], [9.508, 6.869, 18.819], [4.498, 1.558, 23.117], [9.751, 5.52, 23.502], [1.002, 8.28, 21.732], [2.751, 2.706, 23.554], [6.032, 1.56, 19.093], [6.249, 0.265, 23.488], [7.116, 3.191, 15.237], [2.752, 9.395, 22.012], [0.994, 0.31, 21.532], [6.254, 9.396, 22.015], [4.497, 0.305, 21.531], [3.022, 1.637, 19.348], [9.753, 9.4, 22.018], [9.753, 7.963, 23.55], [8.336, 6.973, 16.284], [4.502, 8.278, 21.726], [8.002, 0.309, 21.536], [4.503, 6.812, 23.122], [1.152, 0.663, 19.399], [7.829, 0.367, 19.338], [0.999, 1.558, 23.122], [6.085, 3.82, 13.57], [6.246, 2.706, 23.545], [9.614, 3.066, 18.28], [8.018, 5.773, 19.5], [8.102, 5.063, 15.876], [8.004, 6.812, 23.122], [7.99, 1.809, 17.574], [6.25, 4.146, 22.021], [2.75, 4.147, 22.027], [4.687, 5.649, 19.426], [9.857, 8.977, 15.901], [1.002, 6.814, 23.127], [9.75, 0.267, 23.492], [9.938, 4.003, 16.36], [2.687, -0.793, 19.894], [6.426, 5.543, 14.746], [9.752, 4.15, 22.028], [8.005, 5.558, 21.54], [3.933, 8.047, 16.723], [4.822, 4.207, 17.882], [6.342, 4.288, 19.965], [8.002, 3.032, 21.735], [8.006, 8.281, 21.729], [2.986, 4.398, 19.762], [2.752, 5.519, 23.498], [8.094, 0.178, 14.897], [2.748, 0.264, 23.483], [1.001, 3.033, 21.74], [6.255, 5.516, 23.492], [7.591, 8.731, 15.853], [4.16, 3.679, 13.351], [4.497, 3.029, 21.73], [8.0, 1.56, 23.122], [9.749, 2.709, 23.554], [4.448, 0.176, 19.511], [6.72, 8.63, 13.844], [0.998, 5.561, 21.544], [9.624, 1.461, 19.502], [5.614, 7.086, 14.051], [7.762, 4.434, 17.81], [9.566, 1.418, 12.0], [9.473, 5.25, 14.324], [0.894, -0.48, 17.694], [5.721, 1.034, 11.319], [7.995, 9.519, 17.721], [1.497, 2.978, 14.183], [6.874, -0.015, 13.527], [7.275, 1.5, 15.91], [5.67, 0.504, 15.61], [6.174, 1.674, 13.038], [1.184, 9.282, 15.713], [6.303, 3.25, 18.426], [3.793, 7.402, 14.489], [2.751, 2.774, 12.732], [1.66, 5.896, 14.006], [0.963, 4.451, 15.128], [1.426, 8.543, 13.949], [4.358, -0.6, 17.555], [2.102, 4.493, 16.523]]}, "run_times": ["melt and quench of 2 cells with the learned potential PET-MAD, 64 runs (166 atoms): 2,062 to 4,913 s each on 4 vCPUs (AMD EPYC, Intel Xeon).", "r²SCAN relaxation, 128 runs (166 atoms): 105 to 1,262 s each on 16 vCPUs (AMD EPYC, Intel Xeon).", "HSE06 single point, 4 runs (166 atoms): 441 to 734 s each on 16 vCPUs (AMD EPYC)."]}